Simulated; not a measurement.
{"formula": "Na4Cr3UO14", "space_group": "P-1", "property": "elastic stiffness", "method": {"name": "r²SCAN, from the stresses under strains of about 1% with the atoms relaxed, at 0 K", "program": "dft", "known_error": "In our tests of r²SCAN on semiconductors and insulators without moments, the bulk modulus was typically 6% from the measured one (167 crystals), and the shear modulus 4%, mostly too high (57)."}, "notes": ["The constants are the independent ones, in Voigt's notation, with x along a and y in the plane of a and b.", "The first three moduli are a polycrystal's, as Hill's means of Reuss's and Voigt's bounds, and they give the sound speeds and the Debye temperature. The hydrostatic bulk modulus is a single crystal's, in the limit of zero pressure. The minimum conductivity is Cahill's estimate of what vibrations alone would carry in the same solid fully disordered, at high temperature, and isn't the crystal's.", "An elastically stable crystal can still have unstable vibrations.", "The values leave out spin–orbit coupling.", "The remaining notes are on the crystal's structure and ground state.", "Where empty 5f levels set the gap, that in r²SCAN can be far narrower than a hybrid functional's, and we haven't tested it against measurement.", "With spin–orbit coupling a gap in r²SCAN is usually too narrow, so it needn't be nearer the real one than the gap without."], "caution": "The crystal's structure or ground state is in some doubt; see the notes after the results.", "structure": {"cell": {"a": 7.122, "b": 8.449, "c": 11.494, "alpha": 80.51, "beta": 79.11, "gamma": 69.58}, "sites": [["Na", "2i", 0.0433, 0.4102, 0.1754], ["Na", "2i", 0.2206, 0.9632, 0.7147], ["Na", "2i", 0.2686, 0.7187, 0.0146], ["Na", "2i", 0.3459, 0.3496, 0.5426], ["Cr", "2i", 0.0214, 0.7631, 0.544], ["Cr", "2i", 0.2519, 0.1621, 0.9762], ["Cr", "2i", 0.4788, 0.5812, 0.7606], ["U", "2i", 0.3178, 0.8817, 0.2658], ["O", "2i", 0.0473, 0.5748, 0.6124], ["O", "2i", 0.0502, 0.0973, 0.3545], ["O", "2i", 0.063, 0.3312, 0.9491], ["O", "2i", 0.1274, 0.8306, 0.2114], ["O", "2i", 0.1444, 0.1851, 0.545], ["O", "2i", 0.2293, 0.0043, 0.925], ["O", "2i", 0.2421, 0.7659, 0.466], ["O", "2i", 0.247, 0.6732, 0.8224], ["O", "2i", 0.2509, 0.1267, 0.1234], ["O", "2i", 0.369, 0.4639, 0.1403], ["O", "2i", 0.4638, 0.2865, 0.3467], ["O", "2i", 0.4688, 0.194, 0.9119], ["O", "2i", 0.4851, 0.0774, 0.6792], ["O", "2i", 0.507, 0.5951, 0.2962]], "relaxed_in": "r²SCAN", "starting_structure": "a measured one from the Crystallography Open Database"}, "values": {"bulk_modulus_GPa": 31.4, "shear_modulus_GPa": 15.8, "young_modulus_GPa": 40.6, "poisson_ratio": 0.28, "elastically_stable": true, "elastic_constants_GPa": {"C11": 51.9, "C12": 14.7, "C13": 22.4, "C22": 56.2, "C23": 23.1, "C33": 68.8, "C44": 13.7, "C55": 19.8, "C66": 13.7, "C14": -1.0, "C15": 3.5, "C16": -2.1, "C24": 6.7, "C25": 0.7, "C26": -3.0, "C34": 7.1, "C35": -10.5, "C36": -7.3, "C45": -2.8, "C46": 1.0, "C56": -1.7}, "density_g_per_cm3": 3.73, "hydrostatic_bulk_modulus_GPa": 29.8, "bulk_modulus_bounds_GPa": [29.8, 33.0], "shear_modulus_bounds_GPa": [14.4, 17.2], "universal_anisotropy_index": 1.1, "bulk_over_shear_modulus": 1.99, "young_moduli_along_x_y_z_GPa": [40.2, 44.7, 41.8], "linear_compressibilities_along_x_y_z_per_TPa": [12.0, 12.8, 8.69], "longitudinal_sound_speed_km_per_s": 3.75, "transverse_sound_speed_km_per_s": 2.06, "mean_sound_speed_km_per_s": 2.3, "debye_temperature_K": 281, "minimum_lattice_thermal_conductivity_W_per_m_K": 0.74}, "ground_state": {"method": "r²SCAN", "program": "dft", "energy_above_hull_meV_per_atom": 0, "magnetic_order": "none"}, "notes_on_the_results": {"notes": ["The remaining notes are on the crystal's structure and ground state.", "The ground state's band edges weren't searched for again with spin–orbit coupling, so its gap with that may be too wide."]}, "run_times": {"this_property": ["r²SCAN relaxation in a fixed cell for the elastic constants, 13 runs (44 atoms, 32 k-points): from 46 s (6 steps) to 1.9 min (7 steps) on 16 vCPUs, summing to 14 min."]}}